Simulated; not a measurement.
{"material": "amorphous Be₀.₉Ga₀.₁O₁.₀₅ on GaN", "family": "amorphous insulators on GaN and silicon carbide", "design": {"channel": "GaN", "host": "Be", "guest": "Ga", "share": 0.1, "nitrogen": 0}, "what": "one cell of amorphous Be₀.₉Ga₀.₁O₁.₀₅", "formula": "Be68Ga8O80", "method": "Quenched from the melt with the learned potential PET-MAD, which also gave the vibrations, and relaxed with its cell in r²SCAN (our DFT code). The gap with vibrations is from one snapshot, so its difference from the gap at rest is noisy. A gap is at Γ. It passes over one filled level for every 20 anions, and up to as many empty ones that are spread over fewer than ten atoms. The optical permittivity is from r²SCAN in VASP.", "check_against_measurements": {"summary": "Barriers for holes were compared with 18 photoemission values from three groups, mostly of simple oxides on GaN. A change of insulator within one group's values was 0.63 eV off, against 1.03 eV for predicting no change, but among the metal oxides alone it was hardly better than predicting no change. Barriers for electrons failed the same check (1.6 eV off, no better than no change), and oxynitrides, the interface's own dipole and the other properties are unchecked.", "properties": {"barrier for holes": {"bar": "missed, with an error in a change of 0.63 eV, where 0.5 was allowed and predicting no change gives 1.03", "least_change_taken_as_resolved": "0.65 eV"}}, "failed": {"barrier for electrons": "an error in a change of 1.63 eV, against a bar of 0.50 and 1.60 for predicting no change"}}, "known_limit": "Against 12 measured cases on GaN and SiC, ten of this method's conduction edges were within about 0.8 eV, as often high as low. MgO's was about 3 eV too low, and that of an oxide of Al and Ti 1.5 eV too high. So a change in the barrier for electrons between insulators was no better than predicting none.", "caveats": ["By our own rule, a cell is partly crystallised if its cations' strongest Bragg peak is over half a perfect crystal's. Glassy ones have 0.15 to 0.4 of it, and some lie between.", "The hybrid's gaps of these glasses can miss those of real films by about 2 eV either way. Silica's is 9.9 eV against a measured 8.9 (Afanas'ev and Stesmans, 2000), and MgO's barriers on GaN are 2.3 eV for holes and 0.1 for electrons, against a measured 1.2 and 2.8 (Supardan and colleagues, 2019)."], "quench_ps": 15.3, "partly_crystallised": false, "density_g_cm3": 2.689, "optical_permittivity_zz": 2.663, "gap_ev": {"r2scan": 4.549, "hse06": 5.723, "dielectric_dependent_pbe0": 7.744, "dielectric_dependent_pbe0_with_vibrations": 7.55}, "cations": {"Be": {"anions_around": 3.382, "median_bond_angstrom": 1.574}, "Ga": {"anions_around": 4.125, "median_bond_angstrom": 1.852}}, "largest_force_left_ev_angstrom": 0.05, "structure_from_learned_potential": {"lattice_angstrom": [[11.495, 0.0, 0.0], [0.0, 11.495, 0.0], [0.0, 0.0, 11.495]], "sites_fractional": [["O", 0.2531, 0.7002, 0.8397], ["Be", 0.7785, 0.016, 0.1653], ["O", 0.304, 0.9123, 0.7019], ["O", 0.6408, 0.3788, 0.8836], ["O", 0.7581, 0.73, 0.0925], ["O", 0.1682, 0.3361, 0.3836], ["Be", 0.2714, 0.9969, 0.9567], ["O", 0.7227, 0.9537, 0.4421], ["Be", 0.8497, 0.7896, 0.1743], ["Be", 0.7673, 0.6327, 0.8548], ["Be", 0.9004, 0.7279, 0.5133], ["Be", 0.0119, 0.6558, 0.8895], ["O", 0.0518, 0.4061, 0.0103], ["Be", 0.3616, 0.6336, 0.7821], ["O", 0.8638, 0.3348, 0.9506], ["Be", 0.7833, 0.3759, 0.8583], ["O", 0.7367, 0.0026, 0.0349], ["Be", 0.1303, 0.4405, 0.1089], ["Be", 0.1816, 0.612, 0.7347], ["Be", 0.8897, 0.1527, 0.4463], ["Be", 0.9948, 0.2963, 0.9177], ["Be", 0.3171, 0.4116, 0.6812], ["Be", 0.9933, 0.0844, 0.0578], ["O", 0.0654, 0.5696, 0.7935], ["Be", 0.7656, 0.3871, 0.6374], ["Be", 0.4731, 0.8941, 0.0253], ["Be", 0.3137, 0.713, 0.3966], ["O", 0.2979, 0.5388, 0.7137], ["Be", 0.1593, 0.434, 0.5008], ["Be", 0.4112, 0.7397, 0.1772], ["O", 0.7632, 0.3351, 0.2442], ["Be", 0.44, 0.1169, 0.4738], ["O", 0.354, 0.4432, 0.3183], ["O", 0.4169, 0.6358, 0.454], ["O", 0.5221, 0.6573, 0.1326], ["Ga", 0.1784, 0.828, 0.763], ["Be", 0.4324, 0.5958, 0.0424], ["Ga", 0.4671, 0.3378, 0.356], ["Be", 0.2167, 0.6772, 0.9685], ["O", 0.0817, 0.0772, 0.1779], ["Be", 0.59, 0.9419, 0.474], ["Be", 0.633, 0.7206, 0.0364], ["O", 0.6455, 0.4978, 0.6454], ["O", 0.8806, 0.6339, 0.9212], ["Be", 0.5773, 0.155, 0.1798], ["O", 0.7018, 0.5696, 0.2789], ["O", 0.0385, 0.4842, 0.5599], ["Ga", 0.8683, 0.8061, 0.747], ["Be", 0.9515, 0.6711, 0.3349], ["O", 0.7076, 0.0508, 0.6611], ["Be", 0.1518, 0.2276, 0.7689], ["O", 0.5475, 0.0606, 0.428], ["O", 0.3438, 0.0325, 0.5152], ["O", 0.5135, 0.8376, 0.5111], ["Be", 0.2576, 0.2655, 0.4873], ["O", 0.5535, 0.8056, 0.9647], ["O", 0.7504, 0.6952, 0.7393], ["O", 0.2691, 0.0983, 0.0533], ["Be", 0.263, 0.053, 0.4051], ["Ga", 0.1895, 0.2426, 0.0121], ["O", 0.0148, 0.8043, 0.8215], ["O", 0.2155, 0.3389, 0.1453], ["O", 0.2486, 0.2553, 0.8628], ["O", 0.9624, 0.7171, 0.2033], ["Be", 0.6387, 0.341, 0.1622], ["O", 0.1684, 0.1387, 0.4601], ["Be", 0.9202, 0.4244, 0.033], ["O", 0.318, 0.6952, 0.266], ["Be", 0.2958, 0.0572, 0.6939], ["Be", 0.7022, 0.1176, 0.986], ["O", 0.8658, 0.5139, 0.1152], ["O", 0.9109, 0.061, 0.5378], ["O", 0.311, 0.6458, 0.0602], ["Be", 0.1322, 0.8036, 0.5211], ["O", 0.0973, 0.9348, 0.5628], ["O", 0.8254, 0.7468, 0.3886], ["Be", 0.2505, 0.6223, 0.1809], ["Be", 0.6108, 0.5636, 0.1836], ["O", 0.0455, 0.1819, 0.9766], ["Be", 0.2403, 0.3775, 0.2746], ["O", 0.1742, 0.1182, 0.6885], ["O", 0.8914, 0.8396, 0.5948], ["O", 0.4802, 0.0766, 0.1365], ["Be", 0.8236, 0.5027, 0.2461], ["O", 0.9563, 0.9637, 0.9928], ["O", 0.9081, 0.5376, 0.3515], ["Be", 0.7358, 0.6431, 0.3857], ["Be", 0.5324, 0.8103, 0.8304], ["Be", 0.9059, 0.5033, 0.488], ["Be", 0.1056, 0.6155, 0.5239], ["Be", 0.045, 0.8982, 0.9232], ["O", 0.7883, 0.9157, 0.8303], ["O", 0.0408, 0.3056, 0.7817], ["O", 0.8366, 0.4314, 0.7461], ["Be", 0.4577, 0.0104, 0.814], ["O", 0.6813, 0.2808, 0.6696], ["O", 0.8249, 0.3905, 0.5138], ["O", 0.419, 0.869, 0.1469], ["O", 0.4828, 0.6951, 0.7767], ["O", 0.5534, 0.9265, 0.7716], ["O", 0.4609, 0.221, 0.9467], ["Be", 0.1315, 0.0661, 0.574], ["Be", 0.773, 0.0456, 0.5461], ["O", 0.3859, 0.2349, 0.4461], ["O", 0.4664, 0.5298, 0.9339], ["Be", 0.9791, 0.1323, 0.2371], ["O", 0.8803, 0.1301, 0.1482], ["Be", 0.3841, 0.2341, 0.828], ["O", 0.7545, 0.1707, 0.4454], ["O", 0.2942, 0.0316, 0.2771], ["Be", 0.8282, 0.9515, 0.9538], ["O", 0.2386, 0.3553, 0.5864], ["O", 0.0888, 0.6837, 0.003], ["Be", 0.5241, 0.7041, 0.4869], ["Be", 0.6106, 0.5094, 0.5154], ["Be", 0.0496, 0.6495, 0.1289], ["Ga", 0.3646, 0.8789, 0.5576], ["Be", 0.7724, 0.2069, 0.1802], ["O", 0.8527, 0.6092, 0.5624], ["Ga", 0.5715, 0.3797, 0.7318], ["Be", 0.6881, 0.163, 0.7297], ["O", 0.4075, 0.9832, 0.9407], ["Be", 0.9659, 0.9446, 0.565], ["O", 0.5891, 0.4003, 0.4409], ["O", 0.6641, 0.2231, 0.0699], ["O", 0.0326, 0.7136, 0.4539], ["Be", 0.7926, 0.873, 0.3574], ["Be", 0.5395, 0.6187, 0.8677], ["Be", 0.8338, 0.6257, 0.0488], ["O", 0.1751, 0.9259, 0.9029], ["O", 0.6666, 0.1514, 0.8626], ["Be", 0.5953, 0.479, 0.9734], ["Be", 0.6739, 0.0806, 0.3747], ["O", 0.8214, 0.9073, 0.2339], ["Be", 0.3338, 0.5363, 0.4153], ["Be", 0.7359, 0.6175, 0.6274], ["O", 0.422, 0.3435, 0.7363], ["Be", 0.4175, 0.1165, 0.0233], ["O", 0.6587, 0.6066, 0.9304], ["O", 0.1368, 0.5543, 0.1805], ["Be", 0.2107, 0.0661, 0.1768], ["O", 0.6422, 0.6394, 0.4901], ["Be", 0.5931, 0.2514, 0.9387], ["O", 0.2104, 0.5564, 0.4571], ["Be", 0.0939, 0.226, 0.3899], ["O", 0.2581, 0.8138, 0.4596], ["Be", 0.6809, 0.9671, 0.7628], ["O", 0.4002, 0.113, 0.7531], ["O", 0.972, 0.1968, 0.3535], ["O", 0.691, 0.1003, 0.2416], ["Ga", 0.9972, 0.4468, 0.7193], ["O", 0.6081, 0.4561, 0.1048], ["O", 0.5439, 0.2749, 0.2383], ["Ga", 0.7319, 0.3264, 0.4028], ["O", 0.1522, 0.7136, 0.6358], ["Be", 0.4034, 0.99, 0.2031]]}, "structure_after_r2scan": {"lattice_angstrom": [[11.59, -0.117, -0.035], [-0.117, 11.585, -0.226], [-0.035, -0.226, 11.277]], "sites_fractional": [["O", 0.2597, 0.7071, 0.8331], ["Be", 0.7816, 0.0149, 0.1624], ["O", 0.2968, 0.9146, 0.698], ["O", 0.6444, 0.3755, 0.8864], ["O", 0.7531, 0.7163, 0.1163], ["O", 0.1645, 0.3313, 0.3834], ["Be", 0.2768, 0.9976, 0.9576], ["O", 0.7095, 0.957, 0.4382], ["Be", 0.8416, 0.776, 0.2103], ["Be", 0.7809, 0.6315, 0.8615], ["Be", 0.8957, 0.7294, 0.4871], ["Be", 0.016, 0.6594, 0.8941], ["O", 0.0467, 0.413, 0.0093], ["Be", 0.3661, 0.6395, 0.7746], ["O", 0.8642, 0.3255, 0.9467], ["Be", 0.784, 0.3716, 0.8577], ["O", 0.7368, 0.003, 0.0288], ["Be", 0.1276, 0.4481, 0.1088], ["Be", 0.1846, 0.6129, 0.7324], ["Be", 0.882, 0.1554, 0.4506], ["Be", 0.9961, 0.2974, 0.9157], ["Be", 0.3165, 0.4094, 0.6851], ["Be", 0.9933, 0.0929, 0.053], ["O", 0.0702, 0.5732, 0.7958], ["Be", 0.7661, 0.389, 0.64], ["Be", 0.483, 0.8942, 0.0331], ["Be", 0.316, 0.7148, 0.3929], ["O", 0.3003, 0.5391, 0.7113], ["Be", 0.1524, 0.4309, 0.5037], ["Be", 0.4336, 0.7435, 0.1897], ["O", 0.7663, 0.3345, 0.2475], ["Be", 0.433, 0.1186, 0.4675], ["O", 0.3509, 0.4421, 0.3246], ["O", 0.4061, 0.6402, 0.4631], ["O", 0.5276, 0.654, 0.1389], ["Ga", 0.177, 0.8276, 0.7613], ["Be", 0.4385, 0.59, 0.0427], ["Ga", 0.4626, 0.3394, 0.3581], ["Be", 0.226, 0.6785, 0.9623], ["O", 0.0828, 0.0887, 0.178], ["Be", 0.5785, 0.9467, 0.4682], ["Be", 0.6385, 0.7159, 0.0426], ["O", 0.649, 0.4968, 0.652], ["O", 0.8898, 0.641, 0.9372], ["Be", 0.5807, 0.158, 0.1819], ["O", 0.7069, 0.554, 0.299], ["O", 0.0311, 0.486, 0.5618], ["Ga", 0.8734, 0.8091, 0.7376], ["Be", 0.9842, 0.6347, 0.3182], ["O", 0.697, 0.0494, 0.6571], ["Be", 0.1524, 0.2325, 0.765], ["O", 0.5386, 0.0624, 0.4185], ["O", 0.3383, 0.0339, 0.5086], ["O", 0.5038, 0.8431, 0.5064], ["Be", 0.2533, 0.2646, 0.4867], ["O", 0.5621, 0.8047, 0.9722], ["O", 0.7727, 0.6852, 0.7389], ["O", 0.2712, 0.1061, 0.0508], ["Be", 0.2565, 0.0526, 0.3999], ["Ga", 0.1926, 0.2463, 0.0103], ["O", 0.0162, 0.8097, 0.8163], ["O", 0.2121, 0.3489, 0.1439], ["O", 0.2504, 0.264, 0.8603], ["O", 0.9612, 0.703, 0.1988], ["Be", 0.6428, 0.344, 0.1655], ["O", 0.1641, 0.1369, 0.4571], ["Be", 0.916, 0.4207, 0.0332], ["O", 0.3296, 0.6967, 0.2611], ["Be", 0.29, 0.0558, 0.7036], ["Be", 0.6993, 0.1159, 0.9835], ["O", 0.8556, 0.5041, 0.1159], ["O", 0.9019, 0.0587, 0.5355], ["O", 0.3146, 0.6317, 0.0487], ["Be", 0.1271, 0.8021, 0.5118], ["O", 0.0909, 0.9342, 0.5511], ["O", 0.8091, 0.7533, 0.3702], ["Be", 0.2593, 0.6243, 0.1729], ["Be", 0.6253, 0.5654, 0.1918], ["O", 0.0486, 0.1872, 0.9732], ["Be", 0.2373, 0.3773, 0.2778], ["O", 0.1729, 0.1172, 0.6888], ["O", 0.8902, 0.8361, 0.5809], ["O", 0.4769, 0.0843, 0.1432], ["Be", 0.824, 0.4845, 0.2494], ["O", 0.9566, 0.9726, 0.9853], ["O", 0.9275, 0.5158, 0.3416], ["Be", 0.7385, 0.639, 0.4063], ["Be", 0.5377, 0.8087, 0.8366], ["Be", 0.9057, 0.4957, 0.4794], ["Be", 0.1015, 0.6144, 0.5245], ["Be", 0.0464, 0.9055, 0.9199], ["O", 0.7892, 0.9177, 0.8195], ["O", 0.0413, 0.3067, 0.778], ["O", 0.839, 0.4359, 0.7508], ["Be", 0.459, 0.0076, 0.8204], ["O", 0.6835, 0.2806, 0.672], ["O", 0.8238, 0.3884, 0.5147], ["O", 0.4404, 0.8714, 0.1616], ["O", 0.4899, 0.6921, 0.7771], ["O", 0.5528, 0.9233, 0.7765], ["O", 0.4599, 0.2259, 0.9532], ["Be", 0.1318, 0.0632, 0.5701], ["Be", 0.7656, 0.0451, 0.5437], ["O", 0.3794, 0.2347, 0.4431], ["O", 0.478, 0.5253, 0.9318], ["Be", 0.9759, 0.1334, 0.2379], ["O", 0.881, 0.1334, 0.1445], ["Be", 0.3841, 0.2357, 0.8313], ["O", 0.7479, 0.1721, 0.4483], ["O", 0.2901, 0.0289, 0.2711], ["Be", 0.8297, 0.9555, 0.9466], ["O", 0.231, 0.3535, 0.5908], ["O", 0.1019, 0.6985, 0.0008], ["Be", 0.5154, 0.7085, 0.497], ["Be", 0.6019, 0.5119, 0.5247], ["Be", 0.0608, 0.6611, 0.1225], ["Ga", 0.3562, 0.8843, 0.5505], ["Be", 0.7744, 0.2076, 0.1798], ["O", 0.8322, 0.6104, 0.5249], ["Ga", 0.572, 0.3778, 0.7337], ["Be", 0.6819, 0.1627, 0.7275], ["O", 0.4102, 0.9763, 0.9482], ["Be", 0.9605, 0.945, 0.5545], ["O", 0.5817, 0.3989, 0.4527], ["O", 0.6644, 0.2224, 0.071], ["O", 0.0303, 0.7045, 0.4419], ["Be", 0.782, 0.8805, 0.355], ["Be", 0.5477, 0.6137, 0.8642], ["Be", 0.8462, 0.6276, 0.0702], ["O", 0.1765, 0.9304, 0.9038], ["O", 0.6582, 0.1483, 0.861], ["Be", 0.6034, 0.4796, 0.9753], ["Be", 0.668, 0.0821, 0.3721], ["O", 0.8267, 0.9128, 0.2349], ["Be", 0.327, 0.5363, 0.4245], ["Be", 0.7337, 0.6186, 0.623], ["O", 0.4226, 0.3405, 0.7333], ["Be", 0.4164, 0.125, 0.0308], ["O", 0.6663, 0.6078, 0.9283], ["O", 0.1393, 0.5668, 0.1801], ["Be", 0.2098, 0.0713, 0.173], ["O", 0.6286, 0.6436, 0.5057], ["Be", 0.5929, 0.2514, 0.9418], ["O", 0.2024, 0.5497, 0.458], ["Be", 0.0894, 0.2218, 0.3892], ["O", 0.2507, 0.8119, 0.4516], ["Be", 0.6783, 0.9668, 0.7597], ["O", 0.3971, 0.108, 0.7633], ["O", 0.9658, 0.1963, 0.3587], ["O", 0.6924, 0.1003, 0.2388], ["Ga", 0.9981, 0.4466, 0.7233], ["O", 0.6131, 0.4565, 0.1087], ["O", 0.5519, 0.2781, 0.2463], ["Ga", 0.7215, 0.3253, 0.4062], ["O", 0.1483, 0.7119, 0.6305], ["Be", 0.4082, 0.9935, 0.2109]]}, "run_times": ["r²SCAN and HSE06 on the channel's crystal in our DFT code (4 atoms): 11 s on 16 vCPUs (Intel Xeon).", "melt, quench and vibrations of the glass with PET-MAD, 6 runs (156 atoms): 3,368 to 5,011 s each on 4 vCPUs (AMD EPYC).", "r²SCAN relaxation of the glass in our DFT code, 6 runs (156 atoms): 132 to 543 s each on 16 vCPUs (AMD EPYC, Intel Xeon).", "levels of the glass in our DFT code, once with HSE06 and twice with dielectric-dependent PBE0, 6 runs (156 atoms): 239 to 537 s each on 16 vCPUs (AMD EPYC, Intel Xeon).", "melt and quench of the insulator on the channel with PET-MAD, 10 runs (333 atoms): 905 to 2,586 s each on 16 vCPUs (AMD EPYC, Intel Xeon).", "r²SCAN relaxation of the stack in our DFT code, 10 runs (423 atoms): 280 to 641 s each on 16 vCPUs (AMD EPYC, Intel Xeon)."]}